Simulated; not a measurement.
{"material": "amorphous In₂₉Zn₂₉Sn₂₅Ga₁₇ oxide", "family": "amorphous oxide semiconductors", "design": {"base": "Zn", "second": "Ga", "second_percent": 17, "third": "Sn", "third_percent": 25, "fourth": "In", "fourth_percent": 29}, "nominal_atomic_percent": {"Ga": 6.85, "In": 11.69, "O": 59.68, "Sn": 10.08, "Zn": 11.69}, "method": "One cell of this glass, which learned potentials quenched from the melt and DFT then relaxed. One cell's values scatter about the glass's. Springs kept the hot anions from pairing. So fast a quench leaves more disorder than a real glass has, and the composition may really crystallise or unmix. VASP then calculated the cells in r²SCAN+rVV10 at one k-point, without spin. A cell counts as relaxed if no force is over 0.15 eV/Å. A learned potential proposes how the ions follow a strain or a field, and directions in which it slides are pinned. That can leave one cell's modulus a fifth too high. The moduli are Voigt's averages, an upper bound. Neighbours are counted within 1.32 times the cation's usual distance to its three nearest anions, and their means are over the cations. The mean bond length averages each kind of bond's median. The formation energy is from the elements' crystals and molecules, whose runs had their own cutoff and k-meshes, with no correction. The electrons' responses are plain r²SCAN's. ε∞ is from our DFT code, by perturbation theory on a 3×3×3 mesh, with the cells as VASP had relaxed them. The ions' part of κ is VASP's, with Born charges from a finite field at one k-point. The spectrum is VASP's, of independent electrons on a 3×3×3 mesh, with the empty bands raised by HSE06's shift. Tauc's line is fitted where α is 30,000 to 200,000 per cm, and no gap is given where it ends well below the cells' lowest transitions. The index is at 633 nm, from our DFT code's ε∞, with that spectrum's dispersion.", "check_against_measurements": {"summary": "Against measurements on dense films and bulk glasses of oxides and oxynitrides, this method's mean error, and its root-mean-square error in a change, were: density 1% low and 5% (45 cases); Young's modulus 18% low and 21% (29 cases); index 1% high and 3% (34 cases); dielectric constant κ 3% low and 37% (76 cases); Tauc gap 13% low and 23% (31 cases, and 1 with no value). Over amorphous materials of all sorts, they were 1% high and 2% for 50 bond lengths, and 1% high and 13% for 53 coordination numbers. No formation energy or thermal conductivity was compared. Those cases had ε∞ from VASP's finite field at one k-point, so the index and κ with our DFT code's ε∞ haven't been compared with measurements.", "properties": {"density": {"bar": "met", "least_change_taken_as_resolved": "12%"}, "Young's modulus": {"bar": "missed, with an error in a change of 21% (23% among films), against a bar of 11% and 64% for predicting no change", "least_change_taken_as_resolved": "26%"}, "refractive index": {"bar": "missed, with an error in a change of 4.1% among films, against a bar of 3.5% and 19% for predicting no change", "least_change_taken_as_resolved": "7%"}, "dielectric constant κ": {"bar": "missed, with an error in a change of 37% (45% among films), against a bar of 15% and 90% for predicting no change", "least_change_taken_as_resolved": "57%"}, "mean bond length": {"bar": "missed, with an error in a change of 2.7% among films, against a bar of 2% and 22% for predicting no change", "least_change_taken_as_resolved": "4%"}, "mean coordination number": {"bar": "missed, with an error in a change of 13% (15% among films), against a bar of 10% and 69% for predicting no change", "least_change_taken_as_resolved": "17%"}}}, "atoms_in_the_cell": {"Ga": 7, "In": 13, "O": 62, "Sn": 10, "Zn": 12}, "density_g_per_cm3": 6.195, "youngs_modulus_gpa": 114.506, "mean_coordination": 5.095, "mean_bond_length_angstrom": 2.05, "formation_energy_ev_per_atom": -1.772, "static_dielectric_constant": 14.603, "refractive_index": 2.094, "bulk_modulus_gpa": 111.742, "shear_modulus_gpa": 43.073, "electronic_dielectric_constant": 4.168, "hse06_gap_between_levels_at_gamma_ev": 2.446, "failures": [], "structure_from_the_learned_potential": {"cubic_cell_side_angstrom": 11.001, "positions_angstrom": {"Ga": [[10.948, 1.968, 3.006], [7.565, 7.839, 8.618], [10.652, 7.558, 8.087], [3.475, 5.301, 0.6], [9.318, 2.479, 5.736], [7.917, 7.832, 4.008], [1.507, 2.786, 5.799]], "In": [[9.354, 10.756, 8.165], [3.278, 3.527, 3.062], [1.399, 10.055, 6.686], [1.21, 1.968, 8.764], [5.901, 2.241, 4.666], [1.242, 0.524, 0.524], [6.567, 7.436, 0.958], [4.482, 7.861, 7.195], [7.546, 5.476, 6.526], [9.255, 1.958, 10.616], [6.318, 4.025, 1.168], [5.501, 9.496, 4.344], [10.828, 5.176, 4.197]], "O": [[0.455, 5.927, 7.63], [2.311, 8.154, 7.144], [5.676, 4.47, 5.697], [2.792, 9.891, 0.128], [2.168, 5.035, 10.173], [5.38, 4.059, 8.521], [1.381, 0.796, 2.651], [10.786, 2.291, 1.138], [8.953, 7.013, 7.754], [5.73, 9.218, 0.051], [4.054, 5.489, 2.98], [4.018, 1.686, 3.646], [7.981, 1.265, 8.961], [7.666, 3.416, 10.685], [7.134, 6.29, 4.662], [6.541, 8.351, 2.865], [0.92, 7.716, 9.543], [10.829, 2.882, 6.783], [0.399, 7.485, 1.853], [5.403, 1.219, 9.043], [9.578, 9.803, 3.271], [9.394, 0.514, 6.245], [4.96, 2.047, 6.637], [2.961, 3.796, 5.162], [4.926, 9.638, 8.268], [1.964, 4.575, 1.713], [0.738, 3.253, 4.073], [2.363, 3.122, 7.541], [1.518, 9.407, 4.618], [2.925, 7.16, 0.971], [3.47, 5.816, 7.162], [7.676, 5.679, 1.816], [10.639, 9.268, 7.436], [10.76, 3.383, 9.68], [8.29, 0.271, 0.449], [8.608, 8.133, 0.89], [7.778, 9.614, 8.988], [1.268, 6.613, 4.291], [3.865, 9.849, 3.012], [1.599, 0.936, 5.551], [10.126, 5.704, 10.76], [4.014, 10.47, 5.688], [3.947, 7.209, 9.278], [6.637, 0.341, 4.181], [10.697, 0.7, 9.479], [5.274, 5.773, 0.325], [2.386, 0.215, 8.15], [6.301, 6.919, 7.581], [7.269, 6.669, 10.014], [8.281, 4.263, 8.106], [6.608, 3.405, 3.119], [4.481, 7.714, 5.103], [5.433, 0.801, 0.603], [9.392, 1.686, 3.966], [7.502, 2.443, 6.23], [0.1, 9.864, 0.616], [7.606, 9.125, 5.293], [9.119, 4.402, 5.159], [10.311, 4.769, 2.19], [2.273, 1.99, 10.579], [9.557, 7.05, 3.65], [4.272, 3.502, 0.983]], "Sn": [[9.569, 6.545, 1.55], [1.419, 8.37, 0.379], [2.725, 0.128, 4.065], [4.266, 0.361, 7.501], [4.088, 3.964, 6.842], [6.798, 2.666, 8.137], [6.693, 10.913, 10.262], [2.199, 6.356, 8.615], [0.469, 4.256, 0.4], [8.523, 10.835, 4.581]], "Zn": [[4.084, 9.001, 9.956], [7.868, 4.738, 3.605], [4.537, 10.311, 1.355], [4.169, 1.97, 10.787], [5.184, 5.962, 4.418], [2.501, 7.701, 5.223], [0.065, 8.496, 3.605], [8.424, 5.096, 9.97], [2.326, 6.468, 2.7], [10.347, 4.373, 7.991], [5.511, 5.873, 9.338], [9.272, 9.865, 1.314]]}}, "structure_relaxed_by_dft": {"cubic_cell_side_angstrom": 10.984, "positions_angstrom": {"Ga": [[10.928, 1.965, 2.998], [7.561, 7.826, 8.591], [10.643, 7.539, 8.057], [3.472, 5.297, 0.599], [9.303, 2.468, 5.732], [7.917, 7.836, 4.004], [1.512, 2.785, 5.792]], "In": [[9.351, 10.743, 8.167], [3.274, 3.517, 3.049], [1.396, 10.044, 6.674], [1.197, 1.978, 8.742], [5.888, 2.243, 4.663], [1.238, 0.521, 0.5], [6.556, 7.427, 0.952], [4.479, 7.856, 7.183], [7.539, 5.478, 6.507], [9.238, 1.96, 10.611], [6.296, 4.015, 1.168], [5.485, 9.48, 4.338], [10.806, 5.169, 4.2]], "O": [[0.463, 5.904, 7.607], [2.306, 8.148, 7.138], [5.683, 4.465, 5.689], [2.785, 9.885, 0.124], [2.157, 5.028, 10.157], [5.365, 4.05, 8.518], [1.383, 0.799, 2.637], [10.769, 2.29, 1.132], [8.941, 6.992, 7.7], [5.724, 9.205, 0.053], [4.054, 5.479, 2.962], [4.007, 1.68, 3.642], [7.986, 1.262, 8.952], [7.625, 3.397, 10.646], [7.13, 6.283, 4.642], [6.529, 8.346, 2.857], [0.914, 7.697, 9.533], [10.82, 2.863, 6.79], [0.408, 7.451, 1.854], [5.404, 1.226, 9.029], [9.529, 9.756, 3.291], [9.403, 0.506, 6.242], [4.935, 2.044, 6.618], [2.966, 3.796, 5.142], [4.93, 9.636, 8.247], [1.953, 4.572, 1.717], [0.725, 3.249, 4.077], [2.371, 3.124, 7.535], [1.51, 9.39, 4.605], [2.928, 7.158, 0.97], [3.471, 5.809, 7.15], [7.664, 5.663, 1.802], [10.621, 9.255, 7.422], [10.728, 3.38, 9.664], [8.277, 0.275, 0.46], [8.597, 8.119, 0.893], [7.771, 9.601, 8.977], [1.272, 6.591, 4.297], [3.852, 9.825, 3.005], [1.593, 0.932, 5.54], [10.113, 5.698, 10.741], [4.004, 10.453, 5.681], [3.942, 7.204, 9.265], [6.619, 0.343, 4.175], [10.699, 0.688, 9.493], [5.271, 5.768, 0.322], [2.379, 0.226, 8.144], [6.289, 6.907, 7.561], [7.263, 6.664, 9.994], [8.268, 4.265, 8.095], [6.606, 3.388, 3.109], [4.471, 7.703, 5.093], [5.423, 0.808, 0.598], [9.361, 1.676, 3.953], [7.487, 2.41, 6.24], [0.104, 9.842, 0.658], [7.577, 9.116, 5.313], [9.104, 4.389, 5.169], [10.285, 4.746, 2.193], [2.262, 2.01, 10.558], [9.554, 7.028, 3.654], [4.26, 3.49, 0.977]], "Sn": [[9.553, 6.527, 1.55], [1.417, 8.357, 0.381], [2.716, 0.125, 4.051], [4.253, 0.37, 7.489], [4.087, 3.961, 6.826], [6.804, 2.676, 8.148], [6.685, 10.896, 10.251], [2.2, 6.345, 8.599], [0.471, 4.247, 0.396], [8.498, 10.82, 4.594]], "Zn": [[4.077, 9.0, 9.935], [7.865, 4.726, 3.593], [4.527, 10.298, 1.351], [4.167, 1.978, 10.729], [5.186, 5.966, 4.396], [2.496, 7.688, 5.213], [0.067, 8.476, 3.604], [8.408, 5.088, 9.959], [2.321, 6.462, 2.699], [10.317, 4.368, 7.969], [5.503, 5.862, 9.318], [9.25, 9.853, 1.327]]}}, "run_times": ["r²SCAN response to a field in our DFT code, 4 runs (97 to 104 atoms): 27 to 34 s each on one H100."]}